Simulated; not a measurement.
{"formula": "YbAg3P2S8", "space_group": "C2/c", "property": "magnetic ground state among collinear orders", "method": {"name": "r²SCAN", "program": "dft", "known_error": "On compounds of Ce, Yb and the actinides in our tests, it told rightly whether a magnet has a net moment or is an antiferromagnet in 29 of 41, and gave moments to 30 of 43 that have no magnetic order. Its competing phases and elements may have used any of our builds. Put on one zero, their energies agreed within 0.13 meV per atom in nine of ten, but about one magnetic run in fifty ended in another state."}, "notes": ["The moments are spins alone, and a site's is that within a sphere whose radius is about 0.4 of its atom's shortest bond.", "The values with spin–orbit coupling rest on a further run, with no atom moved and the spins started along c. All the others leave it out.", "r²SCAN binds trivalent Yb too weakly, by about 0.6 eV for each Yb atom beyond its usual error, and divalent YbCl₂ by 0.4, in our tests against measurement. It also puts Yb's filled 4f levels too high, which narrows the gap of a compound of divalent Yb or closes it.", "r²SCAN can give a metal moments that are too large, or that the real one lacks, and can choose the wrong order."], "caution": "Some of these results are doubtful; see the notes after them.", "values": {"magnetic_order": "antiferromagnetic", "net_moment_μB_per_formula_unit": 0.0, "site_moments_μB": {"Yb": [0.6, -0.6]}, "with_spin_orbit": {"sizes_of_spin_moments_μB": {"Yb": 0.51}}, "without_it_on_the_same_k_points": {"sizes_of_spin_moments_μB": {"Yb": 0.6}}}, "structure": {"cell": {"a": 16.943, "b": 9.275, "c": 9.454, "beta": 123.37}, "sites": [["Ag", "4e", 0, 0.0719, 0.25], ["Ag", "8f", 0.1506, 0.1129, 0.772], ["Yb", "4e", 0, 0.4675, 0.25], ["P", "8f", 0.0978, 0.2577, 0.0672], ["S", "8f", 0.0421, 0.3221, 0.5827], ["S", "8f", 0.1254, 0.0527, 0.0216], ["S", "8f", 0.134, 0.2605, 0.3116], ["S", "8f", 0.1697, 0.4063, 0.0227]], "relaxed_in": "r²SCAN", "starting_structure": "a guess, made by putting other elements into another crystal's structure, and relaxing or resizing it with learned potentials"}, "ground_state": {"method": "r²SCAN", "program": "dft", "energy_above_hull_meV_per_atom": 0}, "notes_on_the_results": {"notes": ["By their coarse meshes of k-points, the list's energies can be several meV off.", "Spins are parallel out to 4.77 Å, and opposed in all of the Yb–Yb pairs at 8.14 Å and in all at 8.80 Å. The spins form alternating (100) layers, 7.1 Å apart.", "This is the lowest state found from ten collinear starts. The list's distances and energies, per Yb, are from rougher runs with fewer k-points, on the structure relaxed from parallel spins. With the full k-points, and relaxed only where that promised a gain, this state lies 29 meV per Yb below parallel spins. Relaxing this order promised next to no gain, so its structure is the one to which the parallel start relaxed. The list leaves out further states, from +0.1 up.", "The ground state's Fermi level lies about 0.1 eV below a gap of about 2.4 eV, with 4 holes between them for every 56 atoms.", "With an open 4f shell on Yb, the crystal may really have a gap: in our tests r²SCAN left none in NaYbS₂, to which HSE06 gave 2.2 eV."]}}